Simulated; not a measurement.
{"formula": "KBaVS4", "space_group": "P2_1/m", "property": "effective masses", "method": {"name": "r²SCAN+rVV10 without spin–orbit coupling or phonons, as the bare bands' conductivity masses, averaged over each edge's carriers at 300 K", "program": "The DFT code and BoltzTraP2 26.3.1", "known_error": "In our tests against HSE06 with spin–orbit coupling, r²SCAN's mean masses were 8% off for the electrons of 12 semiconductors and 13% off for the holes of nine, which were mostly too light."}, "notes": ["A carrier's mass is the harmonic mean over directions.", "The distance to the next band is the least at one k-point, among the states within 0.1 eV of the edge.", "Coordinates of k are in the reciprocal axes of the conventional cell.", "The remaining notes are on the crystal's structure and ground state.", "The gap in r²SCAN+rVV10 is typically 20 to 30% too narrow, by our tests."], "values": {"electron_mass_mₑ": 2.1, "electron_masses_by_direction_mₑ": {"along b": 1.1, "at 8° from the normal to the ab plane": 3.1, "at 8° from a": 4.1}, "electron_density_of_states_mass_mₑ": 2.5, "effective_density_of_conduction_states_at_300_K_per_cm3": 1e+20, "conduction_bottom_at": "Γ", "distance_to_the_next_conduction_band_eV": 0.13, "hole_mass_mₑ": 1.5, "hole_masses_by_direction_mₑ": {"along b": 0.63, "at 14° from a": 3.0, "at 14° from the normal to the ab plane": 17}, "hole_density_of_states_mass_mₑ": 3.5, "effective_density_of_valence_states_at_300_K_per_cm3": 1.7e+20, "valence_top_at": "near k = (0.37, 0, 0.2)", "distance_to_the_next_valence_band_eV": 0.05}, "structure": {"cell": {"a": 6.746, "b": 6.68, "c": 8.927, "beta": 108.29}, "sites": [["K", "2e", 0.1874, 0.25, 0.4183], ["Ba", "2e", 0.2777, 0.25, 0.9626], ["V", "2e", 0.6862, 0.25, 0.7828], ["S", "2e", 0.8447, 0.25, 0.036], ["S", "2e", 0.9011, 0.25, 0.6508], ["S", "4f", 0.5147, 0.0037, 0.2723]], "relaxed_in": "r²SCAN+rVV10", "starting_structure": "a calculated one from the Alexandria database"}, "ground_state": {"method": "r²SCAN+rVV10", "program": "dft", "energy_above_hull_meV_per_atom": 0, "magnetic_order": "none"}, "run_times": {"this_property": ["r²SCAN+rVV10 single point with band energies, 5 runs (14 atoms, 24 k-points): from 11 s (bands at 48 k-points) to 21 s (bands at 320 k-points) on 16 vCPUs (AMD EPYC), summing to 84 s.", "r²SCAN+rVV10 single point with band energies (14 atoms, 24 k-points, bands at 1 k-point): 6 s on 4 vCPUs (AMD EPYC).", "BoltzTraP2, band interpolation and Boltzmann transport (14 atoms, 8 bands, 534 irreducible k-points): 6 s on 4 vCPUs (AMD EPYC).", "Together these used 23 vCPU-minutes."]}}